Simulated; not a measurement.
{"formula": "Ba2MgS3", "space_group": "Pnma", "property": "electric field gradients and quadrupole couplings", "method": {"name": "r²SCAN+rVV10", "program": "dft", "known_error": "In our tests on 74 crystals, 83 quadrupole couplings of various elements lay typically 10% from the measured ones, and within 25% four times in five, though small ones can be far off."}, "notes": ["The gradients are for atoms at rest. Vzz is the tensor's principal value of largest size. A coupling is the size of eQVzz/h, for the isotope's tabulated quadrupole moment Q (Stone, IAEA, INDC(NDS)-0833, 2021). A site's number counts its element's sites in the structure's order.", "The remaining notes are on the crystal's structure and ground state.", "The gap in r²SCAN+rVV10 is typically 20 to 30% too narrow, by our tests."], "values": {"sites": {"Ba1": {"Vzz_1e21_V_per_m2": -5.73, "asymmetry": 0.23, "isotope": "137Ba", "quadrupole_coupling_size_MHz": 32.7, "highest_NQR_line_MHz": 16.5}, "Ba2": {"Vzz_1e21_V_per_m2": -6.39, "asymmetry": 0.48, "isotope": "137Ba", "quadrupole_coupling_size_MHz": 36.5, "highest_NQR_line_MHz": 18.9}, "Mg": {"Vzz_1e21_V_per_m2": 0.34, "asymmetry": 0.43, "Vzz_axis": "at 67° to its shortest bond (to S)", "isotope": "25Mg", "quadrupole_coupling_size_MHz": 1.65, "highest_NQR_line_MHz": 0.48}, "S1": {"Vzz_1e21_V_per_m2": 3.69, "asymmetry": 0.75, "isotope": "33S", "quadrupole_coupling_size_MHz": 6.2, "highest_NQR_line_MHz": 3.38}, "S2": {"Vzz_1e21_V_per_m2": 2.46, "asymmetry": 0.4, "isotope": "33S", "quadrupole_coupling_size_MHz": 4.12, "highest_NQR_line_MHz": 2.12}, "S3": {"Vzz_1e21_V_per_m2": 1.97, "asymmetry": 0.1, "isotope": "33S", "quadrupole_coupling_size_MHz": 3.31, "highest_NQR_line_MHz": 1.66}}}, "structure": {"cell": {"a": 8.872, "b": 4.317, "c": 17.153}, "sites": [["Ba", "4c", 0.0823, 0.25, 0.2136], ["Ba", "4c", 0.2335, 0.25, 0.9547], ["Mg", "4c", 0.1233, 0.25, 0.6306], ["S", "4c", 0.0043, 0.25, 0.4011], ["S", "4c", 0.1785, 0.25, 0.7705], ["S", "4c", 0.3722, 0.25, 0.5722]], "relaxed_in": "r²SCAN+rVV10", "starting_structure": "a calculated one from the Open Quantum Materials Database"}, "ground_state": {"method": "r²SCAN+rVV10", "program": "dft", "energy_above_hull_meV_per_atom": 0, "magnetic_order": "none"}, "notes_on_the_results": {"notes": ["The remaining notes are on the crystal's structure and ground state.", "An estimate puts this formula's other structure higher. It rests on a stored DFT result in the DFT code's r²SCAN, shifted by a fit to the scale of the DFT code's r²SCAN+rVV10. Only the shift depends on a structure that a learned potential relaxed."]}, "run_times": {"this_property": ["r²SCAN+rVV10 single point with electric field gradients (24 atoms, 72 k-points): 17 s on 16 vCPUs (AMD EPYC)."]}}